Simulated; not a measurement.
{"formula": "Ag6InGa", "space_group": "P4/mmm", "property": "Bader charges", "method": {"name": "r²SCAN, with Bader's analysis of the density", "program": "our DFT code", "known_error": "In our tests on over 100 crystals, our DFT code's and VASP's mean charges of an element differed by 0.01 e in the median, and by about 0.3 e at most, in perchlorates, where our DFT code's match a calculation with all the electrons."}, "notes": ["Sites are numbered by element in the order of the structure's list, and are given only where an element's atoms differ by 0.05 e or more.", "A Bader charge is not an oxidation state: in a salt it's usually smaller, and in an alloy it also counts how the atoms share the space.", "Our own script averages the atoms' charges, and gives any maximum of the density on a bond between two like atoms of a non-metal or metalloid to those atoms.", "Electrons between the atoms, as in an electride, count as an atom's unless the density has a maximum there."], "structure": {"cell": {"a": 4.211, "c": 7.962}, "sites": [["Ag", "1a", 0, 0, 0], ["Ag", "1b", 0, 0, 0.5], ["Ag", "4i", 0, 0.5, 0.2587], ["In", "1c", 0.5, 0.5, 0], ["Ga", "1d", 0.5, 0.5, 0.5]], "relaxed_in": "r²SCAN", "starting_structure": "a calculated one from the Alexandria database"}, "values": {"mean_charges_e": {"Ag": -0.11, "In": 0.44, "Ga": 0.25}, "charges_of_unlike_sites_e": {"Ag1": -0.13, "Ag2": -0.06, "Ag3": -0.12}, "mean_basin_volumes_Å3": {"Ag": 17.9, "In": 18.3, "Ga": 15.8}}, "ground_state": {"method": "r²SCAN", "program": "our DFT code", "energy_above_hull_meV_per_atom": 29, "magnetic_order": "none"}, "run_times": {"this_property": ["Our DFT code, r²SCAN single point with Bader charges (8 atoms, 576 k-points): 22 s on 4 vCPUs (AMD EPYC)."]}}